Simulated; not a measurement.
{"formula": "Sr3Au3Zn2", "space_group": "Cmcm", "property": "relaxed structure and formation energy", "method": {"name": "r²SCAN", "program": "dft", "known_error": "On alloys and other crystals with few anions or none in our tests, it missed measured formation enthalpies by 0.05 eV per atom and volumes by 1.5% on average. Its competing phases and elements may have used any of our builds. Put on one zero, their energies agreed within 0.13 meV per atom in nine of ten, but about one magnetic run in fifty ended in another state."}, "notes": ["The values with spin–orbit coupling rest on a further run, with no atom moved. All the others leave it out.", "The hull is built from a list of measured and predicted phases of these elements, in the same method. Most of those were relaxed by a learned potential and then loosely by DFT, which in a few left the potential's cell as it was.", "In our tests the cohesive energies of 22 transition metals missed by 0.4 eV per atom on average, and a compound carries its elements' errors in proportion.", "The states at the Fermi level are averaged over about 0.1 eV.", "A label such as Sr1 counts that element's sites, in the structure's order.", "The formation energy is relative to fcc Sr (ferromagnetic in r²SCAN, unlike the real metal; the moments lower that metal by about 8 meV per Sr atom), fcc Au and hcp Zn.", "Our list of phases has no other structure of this formula, so none was compared."], "caution": "Some of these results are doubtful; see the notes after them.", "structure": {"cell": {"a": 4.591, "b": 11.319, "c": 15.585}, "sites": [["Sr", "4c", 0, 0.1232, 0.25], ["Sr", "8f", 0, 0.4108, 0.1044], ["Au", "4c", 0, 0.8224, 0.25], ["Au", "8f", 0, 0.1216, 0.0416], ["Zn", "8f", 0, 0.2902, 0.5954]], "relaxed_in": "r²SCAN", "before_relaxation": {"source": "a guess, made by putting other elements into a known structure and scaling its cell", "space_group": "Cmcm", "cell": {"a": 4.521, "b": 11.627, "c": 16.237}, "sites": [["Sr", "4c", 0, 0.0821, 0.25], ["Sr", "8f", 0, 0.3716, 0.0951], ["Au", "4c", 0, 0.7805, 0.25], ["Au", "8f", 0, 0.085, 0.0502], ["Zn", "8f", 0, 0.3371, 0.6104]]}}, "values": {"formation_energy_eV_per_atom": -0.653, "energy_above_hull_meV_per_atom": 15, "cohesive_energy_eV_per_atom": 2.98, "band_gap_eV": 0.0, "states_at_fermi_level_per_eV_per_atom": 0.54, "unenhanced_sommerfeld_coefficient_mJ_per_K2_per_mol_of_atoms": 1.28, "density_g_per_cm3": 8.07, "volume_Å3_per_atom": 25.31, "magnetic_order": "none", "formation_energy_with_spin_orbit_eV_per_atom": -0.661, "band_gap_with_spin_orbit_eV": 0.0, "states_at_fermi_level_with_spin_orbit_per_eV_per_atom": 0.51, "dimensions_of_bonding": 3, "is_polar": false, "nearest_neighbours_Å": {"Au–Zn": 2.64, "Sr–Au": 3.22, "Sr–Zn": 3.24}, "neighbours": {"Sr1": "5 Au (2 at 3.22, 2 at 3.25 and 1 at 3.40 Å), 4 Zn at 3.47 Å and 6 Sr (2 at 3.97 and 4 at 4.02 Å)", "Sr2": "4 Zn (2 at 3.24, 1 at 3.39 and 1 at 3.40 Å), 7 Au at 3.25 to 3.45 Å and 4 Sr (1 at 3.83, 1 at 3.97 and 2 at 4.02 Å)", "Au1": "2 Zn at 2.73 Å (124° apart) and 7 Sr (2 at 3.22, 4 at 3.38 and 1 at 3.40 Å)", "Au2": "3 Zn (2 at 2.64 and 1 at 2.86 Å), 1 Au at 3.04 Å and 6 Sr (3 at 3.25, 1 at 3.42 and 2 at 3.45 Å)", "Zn": "4 Au (2 at 2.64, 1 at 2.73 and 1 at 2.86 Å) and 6 Sr at 3.24 to 3.47 Å"}, "shortest_distances_of_other_pairs_Å": {"Zn–Zn": 3.86}, "lowest_mixture_of_other_formulas": [{"formula": "SrAuZn", "space_group": "P-6m2", "share_of_atoms": 0.75, "formation_energy_eV_per_atom": -0.617, "structure_is_from": "Alexandria"}, {"formula": "SrAu", "space_group": "P2_1/m", "share_of_atoms": 0.25, "formation_energy_eV_per_atom": -0.822, "structure_is_from": "the Materials Project"}], "energy_above_that_mixture_meV_per_atom": 15}, "notes_on_the_results": {"notes": ["DFT reaches this structure both by itself and after a learned potential has taken the relaxation's first steps. No distortion of lower symmetry was looked for, except any that an order of spins or orbitals brings, so the crystal may be unstable against one.", "The crystal's relaxation moved far from the starting structure.", "The relaxed crystal is itself among the listed phases, one from Alexandria.", "No lower state came from starting with parallel spins."]}, "run_times": {"relaxation_and_ground_state": ["The learned potential PET-MAD, first guess at the structure, which DFT may not use (16 atoms): 21 s on 4 vCPUs (Intel Xeon).", "r²SCAN single point, 3 runs (16 atoms): from 24 s (96 k-points, light settings) to 59 s (24 k-points, spin-polarised) on 4 vCPUs (Intel Xeon), summing to 2.3 min.", "r²SCAN single point, 3 runs (16 atoms): from 22 s to 34 s (both of those: 96 k-points, spin-polarised, light settings) on 16 vCPUs (Intel Xeon), summing to 87 s.", "r²SCAN relaxation, 2 runs (16 atoms): 24 s (40 k-points, 8 steps) and 34 s (120 k-points, 4 steps) on 16 vCPUs (Intel Xeon).", "r²SCAN single point with band energies (16 atoms, 120 k-points, bands at 112 k-points): 61 s on 16 vCPUs (Intel Xeon).", "r²SCAN single point with density of states (16 atoms, 54 k-points, 432-point k-mesh for the density of states): 39 s on 16 vCPUs (Intel Xeon).", "r²SCAN+SOC single point with density of states (16 atoms, 54 k-points, 432-point k-mesh for the density of states): 72 s on 16 vCPUs (Intel Xeon).", "Together these used 95 vCPU-minutes."]}}